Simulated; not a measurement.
{"formula": "Mg2RuIn", "space_group": "Imm2", "property": "relaxed structure and formation energy", "method": {"name": "r²SCAN", "program": "dft", "known_error": "On alloys and other crystals with few anions or none in our tests, it missed measured formation enthalpies by 0.05 eV per atom and volumes by 1.5% on average. Its competing phases and elements may have used any of our builds. Put on one zero, their energies agreed within 0.13 meV per atom in nine of ten, but about one magnetic run in fifty ended in another state."}, "notes": ["A learned potential took the relaxation's first steps, and DFT finished it. No distortion of lower symmetry was looked for, except any that an order of spins or orbitals brings, so the crystal may be unstable against one.", "The hull is built from a list of measured and predicted phases of these elements, in the same method. Most of those were relaxed by a learned potential and then loosely by DFT, which in a few left the potential's cell as it was.", "In our tests the cohesive energies of 22 transition metals missed by 0.4 eV per atom on average, and a compound carries its elements' errors in proportion.", "The states at the Fermi level are averaged over about 0.1 eV.", "A label such as Mg1 counts that element's sites, in the structure's order.", "The formation energy is relative to hcp Mg, hcp Ru and tetragonal In.", "Our list of phases has no other structure of this formula, so none was compared."], "values": {"formation_energy_eV_per_atom": -0.12, "energy_above_hull_meV_per_atom": 37, "cohesive_energy_eV_per_atom": 3.15, "band_gap_eV": 0.0, "states_at_fermi_level_per_eV_per_atom": 0.22, "unenhanced_sommerfeld_coefficient_mJ_per_K2_per_mol_of_atoms": 0.53, "density_g_per_cm3": 6.27, "volume_Å3_per_atom": 17.52, "magnetic_order": "none", "dimensions_of_bonding": 3, "is_polar": true, "nearest_neighbours_Å": {"Mg–Ru": 2.74, "Ru–In": 2.78}, "neighbours": {"Mg1": "4 Ru at 2.83 Å, 4 In (2 at 2.94 and 2 at 3.08 Å) and 4 Mg (2 at 2.97 and 2 at 3.05 Å)", "Mg2": "4 Ru (2 at 2.74 and 2 at 3.26 Å), 4 In at 2.84 Å and 4 Mg (2 at 2.97 and 2 at 3.05 Å)", "Ru": "8 Mg (2 at 2.74, 4 at 2.83 and 2 at 3.26 Å) and 4 In (2 at 2.78 and 2 at 3.22 Å)", "In": "4 Ru (2 at 2.78 and 2 at 3.22 Å) and 8 Mg (4 at 2.84, 2 at 2.94 and 2 at 3.08 Å)"}, "shortest_distances_of_other_pairs_Å": {"Ru–Ru": 3.53, "In–In": 3.53}, "lowest_mixture_of_other_formulas": [{"formula": "Mg3Ru2", "space_group": "P4_132", "share_of_atoms": 0.5, "formation_energy_eV_per_atom": -0.138, "structure_is_from": "the Materials Project"}, {"formula": "Mg2In", "space_group": "P-62m", "share_of_atoms": 0.3, "formation_energy_eV_per_atom": -0.13, "structure_is_from": "the Materials Project"}, {"formula": "RuIn3", "space_group": "P4_2/mnm", "share_of_atoms": 0.2, "formation_energy_eV_per_atom": -0.243, "structure_is_from": "the Materials Project"}], "energy_above_that_mixture_meV_per_atom": 37}, "structure": {"cell": {"a": 3.535, "b": 4.422, "c": 8.966}, "sites": [["Mg", "2a", 0, 0, 0], ["Mg", "2b", 0, 0.5, 0.2343], ["Ru", "2a", 0, 0, 0.5009], ["In", "2b", 0, 0.5, 0.7616]], "relaxed_in": "r²SCAN", "before_relaxation": {"source": "a calculated one from the Alexandria database", "space_group": "Imm2", "cell": {"a": 3.681, "b": 4.363, "c": 8.901}, "sites": [["Mg", "2a", 0, 0, 0], ["Mg", "2b", 0, 0.5, 0.238], ["Ru", "2a", 0, 0, 0.5017], ["In", "2b", 0, 0.5, 0.7592]]}}, "notes_on_the_results": {"notes": ["No lower state came from starting with parallel or opposed spins."]}, "run_times": {"relaxation_and_ground_state": ["The learned potential PET-MAD, first guess at the structure, which DFT may not use (4 atoms): 14 s on 4 vCPUs (AMD EPYC).", "r²SCAN single point, 10 runs: from 7 s (4 atoms, 480 k-points, light settings) to 21 s (8 atoms, 256 k-points, spin-polarised, light settings) on 4 vCPUs (AMD EPYC), summing to 2.1 min.", "r²SCAN relaxation (4 atoms, 576 k-points, 6 steps): 19 s on 4 vCPUs (AMD EPYC).", "r²SCAN relaxation (4 atoms, 3,072 k-points, 5 steps): 21 s on 16 vCPUs (AMD EPYC).", "r²SCAN single point with band energies (4 atoms, 768 k-points, bands at 485 k-points): 20 s on 4 vCPUs (AMD EPYC).", "Together these used 18 vCPU-minutes."]}}